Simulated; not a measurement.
{"material": "amorphous Si₅₆B₄₄ oxide", "nominal_atomic_percent": {"B": 15.83, "O": 64.03, "Si": 20.14}, "how_its_cells_were_made": "The learned potential PET-MAD-S 1.6 cooled 6 melts of about 101 atoms (starting temperature 4300 to 4500 K) at 120 K/ps, with its pressure corrected to DFT's, to 45% of their starting temperature, and then to 300 K in a few ps. VASP, in r²SCAN+rVV10 without spin, then relaxed each glass's atoms and volume at 0 K. Springs kept the hot anions from pairing. So fast a quench leaves more disorder than a real glass has, and the composition may really crystallise or unmix.", "cell": "Number 2 of 6. One cell's values scatter about the glass's.", "atoms_in_the_cell": {"B": 16, "O": 64, "Si": 20}, "structure": {"method": "A learned potential's quench, last relaxed in r²SCAN+rVV10 by our DFT code.", "cubic_cell_side_angstrom": 11.092, "positions_angstrom": {"B": [[10.19, 5.76, 4.47], [2.66, 4.94, 1.1], [6.07, 4.03, 8.78], [3.33, 8.86, 3.69], [6.89, 2.1, 7.44], [4.98, 7.39, 9.78], [4.73, 9.1, 5.78], [9.46, 6.84, 2.23], [2.95, 8.9, 7.44], [4.46, 5.09, 10.53], [7.71, 5.08, 1.8], [1.38, 4.18, 10.18], [9.11, 3.13, 6.33], [11.02, 0.31, 4.25], [9.27, 2.0, 4.0], [4.35, 1.72, 4.12]], "O": [[3.9, 8.38, 6.62], [0.13, 4.99, 4.93], [0.79, 5.86, 7.28], [9.36, 8.59, 10.4], [9.74, 8.14, 1.9], [6.77, 6.9, 4.69], [0.15, 3.67, 9.86], [9.59, 2.74, 5.1], [10.18, 6.23, 3.21], [9.89, 3.98, 7.05], [3.68, 2.71, 4.77], [11.01, 1.21, 10.63], [3.85, 3.87, 7.11], [2.05, 8.07, 8.02], [7.38, 4.19, 0.8], [8.03, 2.08, 3.4], [0.09, 9.91, 0.65], [9.65, 2.89, 1.03], [5.61, 4.54, 5.17], [2.68, 1.7, 8.29], [10.46, 10.61, 5.24], [6.44, 0.85, 7.13], [6.09, 10.22, 0.21], [2.37, 4.14, 9.24], [10.4, 8.0, 7.92], [2.82, 7.6, 3.8], [7.18, 4.88, 3.04], [4.15, 6.37, 10.12], [1.87, 10.82, 9.97], [0.28, 6.82, 9.72], [3.1, 5.25, 4.94], [5.66, 1.51, 4.43], [8.77, 8.57, 5.05], [6.76, 4.98, 8.1], [6.28, 7.2, 9.43], [4.49, 8.67, 9.87], [3.68, 0.99, 3.19], [9.17, 6.04, 5.36], [3.91, 4.68, 0.62], [4.34, 9.33, 4.49], [7.88, 11.05, 4.75], [4.85, 6.07, 3.16], [7.95, 2.62, 6.79], [2.43, 5.41, 2.35], [5.31, 4.25, 9.89], [7.21, 1.53, 0.59], [8.51, 6.15, 1.51], [6.57, 11.05, 2.55], [2.9, 10.26, 7.62], [8.77, 2.69, 9.94], [1.25, 0.21, 3.99], [5.93, 9.58, 6.21], [1.55, 4.64, 0.36], [7.59, 7.27, 7.11], [8.43, 10.2, 7.05], [8.73, 6.34, 9.26], [6.56, 9.92, 8.78], [6.15, 2.73, 8.4], [1.33, 3.39, 6.81], [4.4, 0.17, 9.55], [1.81, 0.63, 1.38], [2.8, 9.67, 2.73], [8.62, 10.4, 1.02], [10.23, 1.15, 3.51]], "Si": [[0.93, 0.1, 0.13], [4.08, 4.09, 5.52], [7.0, 0.88, 3.79], [7.32, 6.44, 8.47], [2.55, 3.25, 7.87], [3.27, 6.08, 3.56], [10.28, 2.63, 10.61], [5.39, 10.03, 9.87], [2.94, 0.22, 8.86], [9.71, 9.26, 0.74], [2.37, 0.14, 2.81], [0.24, 4.55, 6.5], [6.12, 5.58, 4.02], [0.73, 7.19, 8.16], [8.08, 7.22, 5.58], [6.83, 10.41, 7.28], [9.88, 7.46, 9.4], [8.94, 10.11, 5.52], [7.15, 11.07, 1.05], [8.12, 2.83, 0.38]]}}, "density": {"method": "The volume that VASP's r²SCAN+rVV10 gave after the learned potential's quench.", "known_error": "It was 4% from the measured density (root mean square) in 45 oxide glasses and dense films.", "g_per_cm3": 2.14}, "thermal_conductivity": {"method": "Calculated by the harmonic theory of Allen and Feldman, in r²SCAN+rVV10 without spin, by our plane-wave PAW DFT code. That relaxed the cell's atoms again at its volume, to 0.003 eV/Å, and found its force constants by perturbation theory, at 500 eV and Γ. They were interpolated to 4×4×4 wavevectors, with the long-ranged forces of the Born charges. A mode's diffusivity sums its couplings to the others by the heat flux, and we gave that sum's delta function a Gaussian's standard deviation of 1.8 meV, which is four spacings of the lower half of the modes. The modes have Bose–Einstein statistics, and the structure is frozen at every temperature. Anharmonicity, the long free paths of sound waves, any electrons' heat and a film's interfaces are left out.", "known_error": "It usually reads low, and it failed its check on films. For about 55 bulk oxide glasses at room temperature, it gave a median 0.8 of the measured value, and 0.65 to 1.1 for eight in ten. About a quarter of those were measured as diffusivities, which we multiplied by our own heat capacities. For 19 oxide and nitride films the median was 0.8 too, but that range was 0.5 to 1.6, and it predicted the changes between one laboratory's films no better than assuming none. In–Zn and In–Ga–Zn oxides read 0.45 to 0.75, and no oxide of Hf or Zr could be checked. Other temperatures are nearly unchecked, and the cold values can be much lower still, as Si₃N₄'s was at 100 K.", "at_300_k_w_per_m_k": 0.782, "along_x_y_and_z_at_300_k_w_per_m_k": [0.817, 0.811, 0.717], "by_temperature_w_per_m_k": {"100 K": 0.389, "150 K": 0.532, "200 K": 0.638, "250 K": 0.718, "300 K": 0.782, "400 K": 0.874, "500 K": 0.937, "600 K": 0.981}}, "dielectric_response": {"method": "Perturbation theory in r²SCAN+rVV10 by our DFT code, on a shifted 2×2×2 mesh, with the ions' part from the harmonic modes at Γ. One soft mode can dominate that part in a cell.", "known_error": "These weren't themselves checked against measurements. In 356 oxide cells both constants were a median 2% above those of a method in VASP, whose static constant erred by about 25% against measured oxides. That one was 1.6 to 1.8 times too high for five of nine films with much La or Zr, and only 0.4 to 0.6 of the four highest measured constants, those of Nb₂O₅, SrTa₂O₆, LaLuO₃ and a bismuth borate.", "electronic_dielectric_constant": 2.19, "static_dielectric_constant": 3.7, "mean_born_charges_e": {"B": 2.31, "O": -1.58, "Si": 3.23}}, "run_times": ["r²SCAN+rVV10 relaxation, perturbation theory with a field and Allen–Feldman sums in our DFT code (100 atoms): 388 s on 16 vCPUs (AMD EPYC)."]}